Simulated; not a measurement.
{"what": "Modifying a surface, as before an etch: added F, on bare RuAl(110)", "coverage": "4 F atoms in the cell, which is 4.0 per nm², or 1/2 for each (1×1) cell of the unreconstructed face", "series": "The coverage changes, through 1, 4, 8, 12, 16 and 24 in the cell.", "method": "Plane-wave PAW DFT in our DFT code, with a smooth cutoff centred on 570 eV, a Γ-centred 3×3 mesh, a dipole correction, and Gaussian smearing of 0.2 eV, extrapolated to zero. Slabs and gases were relaxed in r²SCAN+rVV10. RPBE and rev-vdW-DF2 are single points on the r²SCAN+rVV10 structures and lattice, and of those only rev-vdW-DF2 has dispersion. The cell keeps the untreated lattice, so a modified layer can be strained. Energies have no zero-point, thermal or spin–orbit terms, and none is a barrier. Each slab's energy had a search for lower electronic states, spin-polarised ones included. Each gas is the lowest of a few shapes, in each functional's own lowest spin, which needn't be the measured ground state.", "starting_surface": "Al₃₂Ru₃₂, over 100.2 Å². The slab was cut from the bulk crystal, with 4 atomic layers. The lowest 2 are held at the bulk's places. In r²SCAN+rVV10 this slab is slightly lower with weak magnetic moments, which may be an artefact of the functional.", "search": "Basin hopping with short anneals, on the learned potentials PET-MAD-XS and PET-MAD-S (1.6), which have no spin, tried 8,806 structures, with the added atoms on the surface, in its bonds and beneath it. From the lowest, 200 more were tried on another learned potential. The lowest structures with other added elements were also tried here, first on a learned potential. The surface's own atoms could move, but none was added or lost. A structure didn't count if a molecule had come off, if two like added atoms had bonded, if one lay among the held atoms, or if it stood over 6 Å above the starting top. DFT calculated 20 of them and relaxed 7, with PET-MAD-S choosing the optimiser's steps. The lowest in this cell needn't be the real surface's form, nor one that it can reach.", "known_errors": "This kind's check against measurements passed for structures, and missed for energies and levels. In r²SCAN+rVV10, 25 bond lengths of adatoms on metals, Si and Ge were off by a mean 1.3% (0.03 Å), and the commonest site was right in all 30 layers, though for I on Ni(100) the lowest structure was a rebuilt one, and not the measured overlayer. It overbound H, O, Cl and I on metals by a mean 12% of the bond to the free atom (0.41 eV in 14 cases, against a mark of 8%), and by 28% in the four with a halogen. On those 14, rev-vdW-DF2 erred by 12% and RPBE by 5%. They take the lowest calculated coverage, which can be below the measured one. In r²SCAN+rVV10, eight changes of a work function, ionisation energy or electron affinity were off by a mean 38% (0.51 eV, against a mark of 25%), and 11 of 12 measured signs were right. The largest error was 87% (2.6 eV), for O on diamond, where the search found a rebuilt layer that the real surface needn't have. Against nine measured enthalpies of reactions among main-group gases, the bare electronic energies were off by a mean 2% (0.16 eV) in r²SCAN+rVV10, 8% in RPBE, 5% in rev-vdW-DF2 and 2% in HSE06. Against four of tungsten's fluorides, which also lack spin–orbit coupling, r²SCAN+rVV10 overbound by a mean 7% (0.9 eV). Removal energies haven't been checked against measurements, and aren't etch rates. They can jump by several eV between coverages, with how well the hole heals. Of about 1,600 whose remaining atoms another calculation also reached, a fifth were over 10% lower with the rest in its lowest known form. RPBE's removal energies can be far below the others'. In one test each on Si, TiN and HfO₂, relaxing the slabs in RPBE at its own volume raised them by 1, 5 and 19% (up to 0.65 eV), which closed under a fifth of that difference. A second search, twice as hard and from another seed, ended over 0.05 eV a cell above or below the first in 3 of 78 plain overlayers, and in 33 of 76 rebuilt layers. Those 33 differed by a median 3% of the mean reaction energy (0.04 eV), and four by over 10%. On the same structures and one k-point, VASP differed from our DFT code by a mean 0.7% in both 173 reaction energies (0.01 eV) and 100 removal energies (0.03 eV). Lower structures can still have been missed. A rebuilt layer's shift of levels depends on the structure that its search ended in, which all the methods share. In 76 such layers a second search moved it by a mean 22% (0.24 eV) in r²SCAN+rVV10, and by up to 2 eV, with a change of sign. It moved 78 plain overlayers' shifts by a mean 4%, and seven of those by 0.05 to 0.5 eV.", "doubts": ["Some of these results are doubtful; see the notes after them."], "lowest_structure_in_r²SCAN+rVV10": "Back bonds broken in the cell: 9. Added atoms that lie beneath a neighbour: 2. Atoms other than H, N, O, S and halogens that lie over 1.2 Å from the starting places that they best match: 1 Al (up to 3.9 Å; 1 lifted by over 1.5 Å, and at most 2.5) and 1 Ru (up to 2.5 Å). New bonds among the surface's own atoms: 4 Ru–Ru.", "reaction_energies_eV (negative is downhill)": [{"reaction": "1/2 F₂(g) → F(surface)", "mean_from_the_starting_surface": {"r²SCAN+rVV10": -3.98, "RPBE": -3.43, "rev-vdW-DF2": -3.75}, "methods_on_its_sign": "they agree", "mean_from_1_to_4_in_the_cell": {"r²SCAN+rVV10": -4.05, "RPBE": -3.54, "rev-vdW-DF2": -3.83}}, {"reaction": "F(g) → F(surface)", "mean_from_the_starting_surface": {"r²SCAN+rVV10": -4.84, "RPBE": -4.41, "rev-vdW-DF2": -4.92}, "methods_on_its_sign": "they agree"}, {"reaction": "HF(g) → F(surface) + 1/2 H₂(g)", "mean_from_the_starting_surface": {"r²SCAN+rVV10": -1.17, "RPBE": -0.73, "rev-vdW-DF2": -1.04}, "methods_on_its_sign": "they agree"}], "taking_off_an_atom": {"about": "The energy to take one atom of the surface into the gas, alone or with ligands from within 5 Å. PET-MAD-S ranked up to 12 unlike atoms that have enough within that reach, mostly with only their own and the nearest others, and DFT relaxed what the easiest of those left behind. That had no further search, so each value is an upper bound on its reaction's energy in this cell. A lone atom was taken from a modified site. Bonds and moves are net changes, since a like atom can drop into the hole. Only these products were tried.", "from_this_surface": [{"leaves_as": "AlF₃(g)", "its_unpaired_electrons_in_r²SCAN+rVV10": 0, "energy_eV": {"r²SCAN+rVV10": 2.21, "RPBE": 1.12, "rev-vdW-DF2": 1.86}, "methods_on_the_sign": "they agree", "bonds_cut": {"Al–F": 2}, "net_bonds_gained_by_the_rest": {"Ru–F": 1}, "its_ligands": "It had 3 of its 3 ligands already.", "atoms_tried": 4, "largest_move_of_the_rest_Å": 0.52, "doubts": ["Some of these results are doubtful; see the notes after them."], "notes_on_the_results": {"doubts": ["It's magnetic in r²SCAN+rVV10 (7.2 μB over all atoms) but hardly or not at all in RPBE, so that may be r²SCAN's known excess of magnetism."]}}], "from_the_starting_surface": [{"leaves_as": "Ru(g)", "its_unpaired_electrons_in_r²SCAN+rVV10": 4, "energy_eV": {"r²SCAN+rVV10": 7.37, "RPBE": 6.73, "rev-vdW-DF2": 7.73}, "methods_on_the_sign": "they agree", "bonds_cut": {"Al–Ru": 6}, "atoms_tried": 1, "largest_move_of_the_rest_Å": 0.07, "doubts": ["Some of these results are doubtful; see the notes after them."], "notes_on_the_results": {"doubts": ["It's magnetic in r²SCAN+rVV10 (4.3 μB over all atoms) but hardly or not at all in RPBE, so that may be r²SCAN's known excess of magnetism."]}}]}, "the_modified_layer": {"about": "All in r²SCAN+rVV10, as means over each group. For the surface's own atoms, two numbers are the values before and after the modification. Bonds are judged by distance. A back bond joins two of the starting surface's atoms, other than H and terminal groups, and counts as broken once it's 25% longer or another atom has gone into it. ICOHP (more negative for a stronger covalent bond, and not a bond energy) and the bond order ICOBI come from our DFT code's own, still provisional projection, and compare only between bonds of the same elements. Bader's charges are left out where their basins are in doubt. Löwdin's depend on the projection, and show only trends.", "added_atoms": [{"atoms": "2 F, bonded to 2 Al, with at least one of those over 0.6 Å above it", "height_over_those_Å": 0.47, "Bader_charge_e": -0.95, "Löwdin_charge_e": -0.47, "F–Al": {"length_Å": 1.832, "range_Å": [1.73, 1.94], "ICOHP_eV": -4.74, "ICOBI": 0.36}}, {"atoms": "2 F, bonded to 1 Al", "height_over_those_Å": 0.52, "Bader_charge_e": -0.88, "Löwdin_charge_e": -0.53, "F–Al": {"length_Å": 1.654, "range_Å": [1.63, 1.68], "ICOHP_eV": -7.24, "ICOBI": 0.61}}], "lowest_and_highest_added_atom_over_the_starting_top_Å": [1.67, 4.12], "mean_distance_to_the_nearest_like_added_atom_Å": {"F": 2.69}, "the_surface's_atoms": [{"atoms": "2 Al, bonded to 1 F of the added atoms", "rise_Å": 0.04, "Bader_charge_e": [1.72, 1.91], "change_of_Löwdin_charge_e": 0.26, "back_bonds_an_atom": {"before": 6.0, "kept": 5.0, "broken": 1.0}, "kept_back_bonds": {"to": "Ru", "length_Å": [2.573, 2.581], "ICOHP_eV": [-1.86, -1.88], "ICOBI": [0.337, 0.334]}}, {"atoms": "1 lifted Al, bonded to 4 F of the added atoms", "rise_Å": 2.52, "Bader_charge_e": [1.72, 2.62], "change_of_Löwdin_charge_e": 1.69, "back_bonds_an_atom": {"before": 6.0, "kept": 0.0, "broken": 6.0}}], "broken_back_bonds_in_the_cell": 9, "the_cell's_net_and_summed_absolute_moments_μB": {"before": [0.01, 6.2], "after": [-1.39, 7.5]}}, "levels_eV": {"work_function_before_and_after": {"r²SCAN+rVV10": [4.83, 5.16], "RPBE": [4.58, 4.94], "rev-vdW-DF2": [4.93, 5.3]}, "its_change": {"r²SCAN+rVV10": 0.33, "RPBE": 0.36, "rev-vdW-DF2": 0.37}}, "other_structures": {"others_that_r²SCAN+rVV10_relaxed_to_within_0.01_to_0.2_eV_a_cell": 3, "some_with_other_sites_or_bonds (which needn't be the next lowest)": [{"r²SCAN+rVV10_energy_above_this_one_eV_a_cell": 0.01, "added_atoms": "2 F bonded to 2 Al; 1 F bonded to 1 Al; 1 F bonded to 2 Al and 1 Ru. Broken bonds of the surface's own: 8. New ones: 5."}, {"r²SCAN+rVV10_energy_above_this_one_eV_a_cell": 0.97, "added_atoms": "4 F bonded to 2 Al and 1 Ru. Broken bonds of the surface's own: 0."}]}, "structure": {"about": "Relaxed in r²SCAN+rVV10, in Cartesian Å, and without its 32 deepest atoms.", "cell": [[11.907, 0.0, 0.0], [-5.954, 8.42, 0.0], [0.0, 0.0, 26.0]], "added": ["F 5.89 3.47 12.42", "F 6.27 5.21 10.24", "F 7.26 2.69 10.09", "F 4.65 2.97 9.97"], "others": ["Al 6.02 3.65 10.80", "Ru 7.55 6.15 8.35", "Al -1.47 6.36 8.35", "Al 7.52 1.98 8.33", "Al 4.38 1.99 8.31", "Ru 3.02 8.37 8.30", "Al 10.48 2.01 8.29", "Ru -0.03 4.21 8.28", "Ru 5.99 8.33 8.27", "Al 1.46 2.07 8.27", "Ru -0.02 8.41 8.27", "Al 1.46 6.35 8.26", "Ru 2.86 4.26 8.26", "Al 4.41 6.29 8.25", "Ru -3.07 8.33 8.24", "Ru -2.80 4.22 8.23", "Ru 5.95 2.11 6.29", "Ru 5.99 6.31 6.27", "Ru -3.00 6.30 6.23", "Ru 8.92 2.12 6.22", "Ru 2.98 2.13 6.22", "Al 7.43 4.19 6.20", "Al 4.47 4.21 6.20", "Al 1.50 8.41 6.20", "Ru 0.00 2.10 6.19", "Ru -0.03 6.32 6.18", "Al 10.41 0.00 6.18", "Al 4.45 0.01 6.18", "Al 1.47 4.22 6.17", "Ru 2.98 6.31 6.17", "Al 1.49 0.02 6.15", "Al -1.46 4.20 6.13"]}, "notes_on_the_results": {"doubts": ["It's magnetic in r²SCAN+rVV10 (7.5 μB over all atoms) but hardly or not at all in RPBE, so that may be r²SCAN's known excess of magnetism.", "Of the starting surface: It's magnetic in r²SCAN+rVV10 (6.2 μB over all atoms) but hardly or not at all in RPBE, so that may be r²SCAN's known excess of magnetism."]}, "run_times": ["r²SCAN+rVV10 relaxation of the starting surface in our DFT code, with other functionals' single points (64 atoms): 1,956 s on 16 vCPUs (AMD EPYC).", "r²SCAN+rVV10 relaxations of a gas in our DFT code, with other functionals' single points, 6 runs (1 to 4 atoms): 29 to 1,851 s each on 8 vCPUs (AMD EPYC).", "relaxations with the treatment undone, on the learned potential PET-MAD-S (1.6): 21 s on 32 vCPUs (Intel Xeon).", "r²SCAN+rVV10 relaxations of the surfaces that products leave behind, in our DFT code, with other functionals' single points, 2 runs (63 to 64 atoms): 566 to 1,341 s each on 32 vCPUs (AMD EPYC, Intel Xeon).", "basin hopping on the learned potentials PET-MAD-XS and PET-MAD-S (1.6), 2 runs (68 atoms): 655 to 927 s each on 16 vCPUs (Intel Xeon).", "random changes to structures, with no calculation: 4 s on 4 vCPUs (AMD EPYC).", "relaxations with a learned potential, and not DFT, 2 runs (68 atoms): 1 to 24 s each on one shared H100.", "r²SCAN+rVV10 relaxations of a coverage's candidates in our DFT code, with other functionals' single points (68 atoms): 16,487 s on 32 vCPUs (Intel Xeon)."]}